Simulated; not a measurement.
{"formula": "ThHfN2Se", "space_group": "P2_1/m", "property": "effective masses", "method": {"name": "r²SCAN without spin–orbit coupling or phonons, as the bare bands' conductivity masses, averaged over each edge's carriers at 300 K", "program": "The DFT code and BoltzTraP2 26.3.1", "known_error": "We have no test on the bands of thorium, whose masses depend strongly on the functional."}, "notes": ["A carrier's mass is the harmonic mean over directions.", "The distance to the next band is the least at one k-point, among the states within 0.1 eV of the edge.", "In reality an actinide's 5f bands are much changed by spin–orbit coupling and by correlation, which are left out, so the figures for any edge that is made of them are only a rough guide.", "Coordinates of k are in the reciprocal axes of the conventional cell.", "The remaining notes are on the crystal's structure and ground state.", "The gap in r²SCAN is typically 20 to 30% too narrow, by our tests."], "structure": {"cell": {"a": 7.193, "b": 4.138, "c": 7.718, "beta": 117.47}, "sites": [["Th", "2e", 0.2301, 0.25, 0.0512], ["Hf", "2e", 0.6868, 0.25, 0.5553], ["N", "2e", 0.3655, 0.25, 0.4025], ["N", "2e", 0.8627, 0.25, 0.8644], ["Se", "2e", 0.7379, 0.25, 0.2381]], "relaxed_in": "r²SCAN", "starting_structure": "a calculated one from the Alexandria database"}, "values": {"electron_mass_mₑ": 1.1, "electron_masses_by_direction_mₑ": {"at 13° from the normal to the ab plane": 0.76, "along b": 0.93, "at 13° from a": 2.5}, "electron_density_of_states_mass_mₑ": 2.2, "effective_density_of_conduction_states_at_300_K_per_cm3": 8.1e+19, "conduction_bottom_at": "near k = (0.5, 0.41, −0.01)", "distance_to_the_next_conduction_band_eV": 0.0, "hole_mass_mₑ": 0.82, "hole_masses_by_direction_mₑ": {"along b": 0.49, "at 4° from [101]": 1.1, "along [10−1]": 1.4}, "hole_density_of_states_mass_mₑ": 0.87, "effective_density_of_valence_states_at_300_K_per_cm3": 2e+19, "valence_top_at": "zone-boundary point k = (0.5, 0, −0.5)", "distance_to_the_next_valence_band_eV": 0.5}, "ground_state": {"method": "r²SCAN", "program": "dft", "energy_above_hull_meV_per_atom": 44, "magnetic_order": "none"}, "run_times": {"this_property": ["r²SCAN single point with band energies, 3 runs (10 atoms, 48 k-points): from 18 s (bands at 78 k-points) to 22 s (bands at 14 k-points) on 4 vCPUs (Intel Xeon), summing to 59 s.", "r²SCAN single point with band energies, 4 runs (10 atoms, 48 k-points): from 7 s (bands at 289 k-points) to 30 s (bands at 320 k-points) on 16 vCPUs, summing to 59 s.", "BoltzTraP2, band interpolation and Boltzmann transport (10 atoms, 4 bands, 603 irreducible k-points): 23 s on 4 vCPUs (AMD EPYC).", "Together these used 21 vCPU-minutes."]}}